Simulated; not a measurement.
{"formula": "VMo2B2", "space_group": "P4/mbm", "property": "plasma frequency and Fermi velocity", "method": {"name": "r²SCAN", "program": "The DFT code and BoltzTraP2 26.3.1", "known_error": "In our tests on 28 metals, its plasma frequencies missed the measured ones by 13% in the median and were mostly too high, most of all in the magnets Fe and FeSn, at 1.7 and 2.6 times the measured."}, "notes": ["BoltzTraP2 interpolated the bands from 190 irreducible k-points. The sums over the Fermi surface are at 300 K, without spin–orbit coupling. The plasma frequency is Drude's, unscreened. All electrons are taken to have one mean free path λ, which isn't calculated. Correlations that make electrons heavier are left out."], "values": {"plasma_frequency_eV": 4.47, "rms_fermi_velocity_1e5_m_per_s": 4.06, "resistivity_times_mean_free_path_1e-16_ohm_m2": 11.4, "lowest_plasma_frequency_eV": 3.39, "highest_plasma_frequency_eV": 4.92, "resistivity_times_mean_free_path_along_best_axis_1e-16_ohm_m2": 9.88, "resistivity_times_mean_free_path_along_worst_axis_1e-16_ohm_m2": 16.5}, "structure": {"cell": {"a": 5.877, "c": 3.122}, "sites": [["V", "2a", 0, 0, 0], ["Mo", "4h", 0.1783, 0.6783, 0.5], ["B", "4g", 0.3872, 0.8872, 0]], "relaxed_in": "r²SCAN", "starting_structure": "a calculated one from the Open Quantum Materials Database"}, "ground_state": {"method": "r²SCAN", "program": "dft", "energy_above_hull_meV_per_atom": 0, "magnetic_order": "none"}, "notes_on_the_results": {"notes": ["The plasma frequency is 4.92 eV in the ab plane and 3.39 along c, with a root mean square of 4.47. On their own k-mesh, these sums have 0.50 states per eV and atom at the Fermi level.", "The resistivity times λ is 9.88 × 10⁻¹⁶ Ω m² in the ab plane and 16.5 along c, with a harmonic mean of 11.4."]}, "run_times": {"this_property": ["r²SCAN single point with band energies (10 atoms, 400 k-points, bands at 80 k-points): 14 s on 4 vCPUs (AMD EPYC).", "r²SCAN single point with band energies, 2 runs (10 atoms, 400 k-points): 7 s (bands at 190 k-points) and 10 s (bands at 320 k-points) on 16 vCPUs (AMD EPYC).", "BoltzTraP2, band interpolation and Boltzmann transport, 2 runs (10 atoms, 8 bands): 5 s (190 irreducible k-points) and 6 s (80 irreducible k-points) on 4 vCPUs (AMD EPYC).", "Together these used 6.2 vCPU-minutes."]}}